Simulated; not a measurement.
{"formula": "Sc2CuSi2", "space_group": "C2/m", "property": "plasma frequency and Fermi velocity", "method": {"name": "r²SCAN", "program": "The DFT code and BoltzTraP2 26.3.1", "known_error": "In our tests on 28 metals, its plasma frequencies missed the measured ones by 13% in the median and were mostly too high, most of all in the magnets Fe and FeSn, at 1.7 and 2.6 times the measured."}, "notes": ["BoltzTraP2 interpolated the bands from 2683 irreducible k-points. The sums over the Fermi surface are at 300 K, without spin–orbit coupling. The plasma frequency is Drude's, unscreened. All electrons are taken to have one mean free path λ, which isn't calculated. Correlations that make electrons heavier are left out.", "These are the figures of the magnetic order that is given, and can change much with that order."], "caution": "The crystal's structure or ground state is in some doubt; see the notes after the results.", "structure": {"cell": {"a": 9.858, "b": 3.997, "c": 9.504, "beta": 118.02}, "sites": [["Sc", "4i", 0.0026, 0, 0.3244], ["Sc", "4i", 0.1856, 0, 0.0997], ["Cu", "4i", 0.278, 0, 0.6425], ["Si", "4i", 0.3612, 0, 0.4311], ["Si", "4i", 0.4794, 0, 0.1159]], "relaxed_in": "r²SCAN", "starting_structure": "a calculated one from the Alexandria database"}, "values": {"plasma_frequency_eV": 2.76, "rms_fermi_velocity_1e5_m_per_s": 2.98, "resistivity_times_mean_free_path_1e-16_ohm_m2": 22.4, "lowest_plasma_frequency_eV": 2.41, "highest_plasma_frequency_eV": 3.21, "resistivity_times_mean_free_path_along_best_axis_1e-16_ohm_m2": 17.2, "resistivity_times_mean_free_path_along_worst_axis_1e-16_ohm_m2": 29.2, "spin_polarisation_of_current_percent": 18}, "ground_state": {"method": "r²SCAN", "program": "dft", "energy_above_hull_meV_per_atom": 21, "magnetic_order": "ferromagnetic", "kind_of_order_is_decided_in_this_method": false}, "notes_on_the_results": {"notes": ["The plasma frequency is 3.21 eV at 20° from a, 2.58 at 20° from the normal to the ab plane and 2.41 along b, with a root mean square of 2.76.", "The resistivity times λ is 17.2 × 10⁻¹⁶ Ω m² at 19° from a, 24.2 at 19° from the normal to the ab plane and 29.2 along b, with a harmonic mean of 22.4.", "The mean plasma frequency is 2.11 eV for the majority spin and 1.77 eV for the minority spin, which add in squares. In these sums the two spins have 0.18 and 0.36 states per eV and atom, with root-mean-square velocities of 4.00 and 2.33 × 10⁵ m/s. With one relaxation time, the current's spin polarisation is 18%, in favour of the majority spin.", "The remaining notes are on the crystal's structure and ground state.", "The magnetic order is undecided, since a rougher run with opposed spins, which are slight within the atomic spheres, ended near or below parallel spins and wasn't followed up. DFT often gives a metal weak moments that the real one lacks, so this one's may not be real."]}, "run_times": {"this_property": ["r²SCAN single point with band energies, 11 runs (10 atoms, 540 k-points, spin-polarised): from 33 s (bands at 134 k-points) to 58 s (bands at 670 k-points) on 16 vCPUs (AMD EPYC), summing to 9.0 min.", "BoltzTraP2, band interpolation and Boltzmann transport, 4 runs (10 atoms, 11 bands): from 5 s (134 irreducible k-points) to 40 s (2,683 irreducible k-points) on 4 vCPUs (AMD EPYC), summing to 58 s.", "Together these used 2.5 vCPU-hours."]}}